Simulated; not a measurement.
{"material": "amorphous SiO₂/largely crystalline HfO₂ with an oxide layer of 50% P and 50% W", "family": "dipole layers between amorphous silica and largely crystalline hafnia", "design": {"dopant": "W", "codopant": "P", "share": 50}, "added_cations_1e14_per_cm2": {"P": 3.63, "W": 3.63}, "method": "Learned potentials made this structure. NEP89 quenched the two films, and PET-MAD relaxed them, and then, with every mass set to 25 u, melted the middle of the stack at 5000 K, held it at 3200 K for 4.5 ps, cooled it to 1400 K in 9 ps and then to 100 K, and relaxed it. r²SCAN at 500 eV (PAW, Γ point, dipole correction) then relaxed it for up to 12 steps, towards 0.12 eV/Å. Atoms tagged 0 stayed where the potentials put them, and those tagged 2 moved as one body. The undoped stacks' and crystalline oxides' values were calculated beforehand in the DFT code, with the same PAW files. A threshold shift is the vacuum step of a blank, which is the same stack with a layer of HfO₂, less this stack's. In trials with P alone, no chain of bonds joined the silica to the hafnia in 3 of 16 cells. The shift of such a cell is that of two separate faces with the oxide between them, and not of a bonded gate stack.", "check_against_measurements": "This method missed its check: for six elements, differences between mean shifts were 0.32 V off, where 0.25 was allowed and predicting no change gives 0.44. That supports a large change's direction, and not its size. The other quantities are unchecked. No measured shift was compared for P. No measured shift was compared for W.", "limits": "There is no silicon channel, gate metal or fixed charge, and the layer was put at the interface by hand. The potentials have no explicit long-range electrostatics. PET-MAD's energies favour large dipoles more than r²SCAN's do, so it probably exaggerates differences between layers. The slab's free faces can set its gap. The melt's height is fixed by an assumed volume for each oxide, which the added thickness mostly repeats.", "note": "This is one small glass. Its step scatters from glass to glass by 0.6 to 1.2 V, depending on the layer, so only the mean of many is a prediction. A state's shares are as the DFT code divides it among the atoms, and another division would give other shares.", "zero_of_the_shifts": "The blank only adds HfO₂ to HfO₂, which should shift nothing, yet its vacuum step lies 0.26 ± 0.05 V from that of the stack with no layer, for an unknown cause. So the zero of these shifts is unsure by about that much, and those from the blank were mostly more negative than the measured ones.", "threshold_shift_of_all_cells_V": {"mean": -0.335, "standard_error": 0.097, "cells": 124, "mean_from_the_stack_with_no_layer": -0.058}, "r2SCAN": {"vacuum_step_hafnia_less_silica_eV": -1.036, "slab_gap_eV": 3.198, "highest_filled_state_shares": {"O": 0.95, "Si": 0.0, "Hf": 0.04, "P": 0.0, "W": 0.01}, "lowest_empty_state_shares": {"O": 0.4, "Si": 0.03, "Hf": 0.01, "P": 0.0, "W": 0.56}, "threshold_shift_V": -0.33, "largest_force_left_eV_per_angstrom": 0.077, "dopants": {"P": {"effective_coordination_number": 3.96, "oxygen_bond_angstrom": 1.537, "share_of_its_oxygens_on_Si": 0.06, "share_of_its_oxygens_on_Hf": 0.88}, "W": {"effective_coordination_number": 4.26, "oxygen_bond_angstrom": 1.822, "share_of_its_oxygens_on_Si": 0.22, "share_of_its_oxygens_on_Hf": 0.56}}, "Si_O_Si_bridges": 44, "oxygens_on_one_Si": 8, "O_O_bonds": 0}, "structure_from_the_learned_potentials": {"cell_angstrom": [10.5, 10.5, 31.0], "elements": "O O O O O Si Si O Si Si Si Si O O O O O O Si O O O Si O Si Si O Si Si O O O O O O Si O O O O Si O O O O Si Si Si O O O Si Si Si O O O O O O O Si O O O Si O O Si Si O O Hf O O O Hf Hf O O O O Hf O O Hf O O Hf O Hf O O O Hf O O O O O Hf Hf O O O O O O O Hf O O O O O O O Hf Hf Hf Hf O O O O O Hf O O Hf Hf O O Hf Hf O O Hf Hf O Hf Hf O O O O O O O O O O P O W P O O P O O W W O O O P O O O O W O O", "tags": "000111011101001011000011101100111010001100010100101011000010011110001111122112112121112111222211122221122222211211121122211122222212112112111221111111111111111111111111111111", "positions_angstrom": [[0.65, 7.372, 8.883], [7.923, 1.244, 9.112], [8.606, 9.774, 6.099], [1.856, 9.83, 16.264], [8.496, 1.506, 14.559], [7.803, 6.78, 10.258], [7.054, 9.508, 6.542], [6.901, 7.73, 11.265], [8.168, 2.814, 9.498], [4.775, 8.379, 13.62], [3.577, 5.791, 7.474], [4.257, 9.54, 10.694], [9.646, 9.429, 8.407], [1.666, 3.479, 5.547], [9.171, 7.627, 10.418], [0.365, 2.667, 7.645], [10.276, 2.836, 13.135], [2.971, 10.432, 11.061], [6.63, 6.561, 7.277], [2.725, 1.775, 7.169], [2.504, 6.864, 6.875], [7.392, 6.573, 8.722], [8.956, 2.953, 14.05], [1.022, 4.144, 11.311], [7.097, 4.182, 11.783], [6.426, 0.661, 8.849], [5.393, 0.054, 10.032], [0.139, 2.827, 11.571], [10.016, 9.482, 6.839], [9.395, 3.806, 5.774], [9.48, 2.896, 10.424], [0.757, 5.686, 13.537], [3.696, 8.187, 9.868], [0.58, 0.2, 6.656], [5.772, 4.635, 12.571], [1.262, 1.297, 7.658], [8.175, 3.65, 8.087], [7.003, 2.709, 5.848], [7.925, 5.41, 11.084], [4.527, 6.014, 10.905], [0.353, 3.848, 6.498], [1.536, 0.612, 9.087], [5.041, 6.431, 7.566], [3.114, 4.718, 12.744], [3.737, 4.37, 6.728], [3.448, 9.479, 16.306], [5.783, 1.675, 6.157], [3.136, 2.977, 6.163], [9.243, 4.03, 15.266], [4.432, 2.27, 5.43], [0.907, 1.426, 11.45], [7.929, 3.869, 6.501], [3.213, 6.601, 10.153], [1.469, 0.203, 10.618], [6.676, 9.743, 8.115], [6.801, 7.912, 6.372], [5.627, 1.62, 7.792], [6.175, 0.134, 5.715], [3.974, 9.097, 14.819], [0.434, 5.36, 7.115], [0.163, 8.031, 6.422], [10.257, 8.503, 9.606], [0.537, 9.378, 10.704], [4.458, 6.809, 13.48], [4.19, 0.245, 16.968], [0.928, 6.899, 7.328], [2.892, 5.455, 8.905], [7.207, 5.324, 6.39], [4.461, 5.537, 12.459], [1.655, 5.286, 12.272], [1.999, 6.542, 11.244], [7.627, 3.759, 20.571], [6.907, 7.5, 19.763], [1.546, 0.175, 23.557], [10.291, 8.28, 25.567], [3.054, 4.224, 15.638], [8.753, 5.194, 21.52], [3.294, 1.591, 24.04], [10.359, 4.2, 21.816], [0.116, 9.389, 21.23], [6.795, 0.222, 25.512], [1.352, 6.863, 19.9], [10.292, 6.84, 24.044], [0.544, 7.872, 15.515], [3.59, 8.214, 17.307], [8.589, 10.464, 21.446], [5.042, 7.954, 23.753], [8.484, 8.376, 18.401], [1.378, 5.445, 21.458], [7.424, 9.089, 16.211], [5.043, 9.428, 25.142], [8.554, 5.426, 23.558], [3.293, 0.222, 25.513], [8.54, 7.952, 23.756], [1.93, 10.193, 21.452], [8.919, 1.885, 17.288], [2.098, 4.175, 20.155], [6.789, 8.28, 25.57], [5.043, 2.706, 23.75], [6.794, 5.471, 25.512], [5.043, 4.177, 25.141], [3.277, 2.62, 20.166], [8.776, 6.315, 19.851], [10.296, 5.471, 25.517], [3.293, 5.473, 25.515], [3.294, 8.282, 25.568], [8.554, 0.174, 23.558], [1.545, 5.425, 23.558], [10.295, 0.22, 25.515], [10.155, 6.056, 15.159], [2.737, 5.847, 17.959], [8.544, 2.703, 23.755], [3.203, 6.301, 21.996], [2.544, 9.143, 19.645], [4.621, 3.662, 21.14], [1.542, 7.953, 23.757], [7.894, 3.526, 12.984], [8.111, 0.556, 16.218], [3.292, 6.842, 24.042], [6.791, 6.842, 24.044], [1.544, 9.427, 25.143], [8.292, 8.628, 20.862], [6.094, 5.345, 19.493], [8.685, 9.631, 12.76], [5.048, 0.179, 23.557], [10.295, 3.03, 25.564], [8.544, 9.426, 25.142], [6.792, 3.032, 25.566], [1.546, 2.703, 23.753], [1.546, 4.176, 25.142], [10.038, 7.928, 19.895], [3.296, 3.031, 25.567], [6.142, 2.913, 18.752], [4.925, 5.536, 21.381], [6.792, 1.593, 24.042], [6.748, 6.448, 21.787], [6.839, 0.892, 21.838], [8.547, 4.177, 25.142], [9.739, 3.598, 17.408], [10.242, 6.757, 21.884], [5.024, 10.459, 21.364], [10.295, 1.59, 24.041], [5.044, 5.427, 23.556], [4.304, 7.002, 19.815], [8.788, 6.939, 13.602], [0.523, 5.21, 16.765], [9.914, 9.97, 16.383], [0.649, 8.396, 17.976], [6.382, 8.477, 13.978], [3.616, 3.049, 18.109], [3.244, 1.357, 21.863], [3.514, 9.256, 21.97], [0.548, 9.0, 16.551], [8.585, 6.851, 16.338], [5.481, 1.327, 17.837], [10.359, 1.763, 20.181], [6.241, 1.738, 16.267], [5.844, 9.036, 20.349], [7.753, 7.885, 17.085], [10.116, 3.067, 19.475], [1.124, 2.841, 17.206], [2.884, 7.527, 18.902], [7.795, 8.188, 12.863], [7.993, 4.427, 18.127], [1.357, 1.324, 20.04], [6.903, 3.21, 10.48], [6.987, 4.108, 19.215], [9.339, 0.708, 19.689], [4.712, 9.105, 12.193], [4.541, 0.998, 19.613], [6.482, 7.309, 17.722], [2.395, 4.163, 17.194], [6.751, 0.238, 18.24], [10.095, 1.568, 21.755]]}, "structure_after_r2SCAN": {"cell_angstrom": [10.5, 10.5, 31.0], "elements": "O O O O O Si Si O Si Si Si Si O O O O O O Si O O O Si O Si Si O Si Si O O O O O O Si O O O O Si O O O O Si Si Si O O O Si Si Si O O O O O O O Si O O O Si O O Si Si O O Hf O O O Hf Hf O O O O Hf O O Hf O O Hf O Hf O O O Hf O O O O O Hf Hf O O O O O O O Hf O O O O O O O Hf Hf Hf Hf O O O O O Hf O O Hf Hf O O Hf Hf O O Hf Hf O Hf Hf O O O O O O O O O O P O W P O O P O O W W O O O P O O O O W O O", "tags": "000111011101001011000011101100111010001100010100101011000010011110001111122112112121112111222211122221122222211211121122211122222212112112111221111111111111111111111111111111", "positions_angstrom": [[0.65, 7.372, 8.883], [7.923, 1.244, 9.112], [8.606, 9.774, 6.099], [2.022, 9.954, 16.122], [8.607, 1.567, 14.477], [7.814, 6.786, 10.25], [7.054, 9.508, 6.542], [6.909, 7.741, 11.227], [8.188, 2.811, 9.493], [4.87, 8.4, 13.521], [3.577, 5.791, 7.474], [4.255, 9.544, 10.628], [9.646, 9.429, 8.407], [1.666, 3.479, 5.547], [9.176, 7.653, 10.427], [0.365, 2.667, 7.645], [10.349, 2.939, 13.063], [2.983, 10.429, 11.05], [6.63, 6.561, 7.277], [2.725, 1.775, 7.169], [2.504, 6.864, 6.875], [7.392, 6.573, 8.722], [9.052, 3.03, 14.009], [1.098, 4.158, 11.196], [7.141, 4.202, 11.774], [6.426, 0.661, 8.849], [5.381, 0.082, 10.006], [0.198, 2.862, 11.506], [10.016, 9.482, 6.839], [9.395, 3.806, 5.774], [9.526, 2.908, 10.373], [0.813, 5.71, 13.417], [3.684, 8.221, 9.761], [0.58, 0.2, 6.656], [5.798, 4.653, 12.514], [1.262, 1.297, 7.658], [8.175, 3.65, 8.087], [7.003, 2.709, 5.848], [7.972, 5.417, 11.059], [4.568, 6.086, 10.858], [0.353, 3.848, 6.498], [1.536, 0.612, 9.087], [5.041, 6.431, 7.566], [3.162, 4.753, 12.653], [3.737, 4.37, 6.728], [3.614, 9.624, 16.146], [5.783, 1.675, 6.157], [3.136, 2.977, 6.163], [9.414, 4.101, 15.207], [4.432, 2.27, 5.43], [0.928, 1.438, 11.439], [7.929, 3.869, 6.501], [3.243, 6.64, 10.105], [1.482, 0.207, 10.62], [6.676, 9.743, 8.115], [6.801, 7.912, 6.372], [5.627, 1.62, 7.792], [6.175, 0.134, 5.715], [4.084, 9.204, 14.66], [0.434, 5.36, 7.115], [0.163, 8.031, 6.422], [10.271, 8.513, 9.606], [0.558, 9.378, 10.7], [4.533, 6.829, 13.45], [4.365, 0.423, 16.72], [0.928, 6.899, 7.328], [2.892, 5.455, 8.905], [7.207, 5.324, 6.39], [4.51, 5.579, 12.407], [1.709, 5.304, 12.166], [2.036, 6.593, 11.189], [7.914, 3.845, 20.434], [7.196, 7.581, 19.617], [1.867, 0.246, 23.36], [10.611, 8.351, 25.37], [3.299, 4.253, 15.463], [9.08, 5.27, 21.33], [3.614, 1.663, 23.843], [10.689, 4.274, 21.608], [0.435, 9.446, 21.046], [7.116, 0.293, 25.314], [1.671, 6.931, 19.682], [10.612, 6.911, 23.846], [0.767, 7.943, 15.369], [3.841, 8.361, 17.134], [8.867, 10.522, 21.258], [5.363, 8.026, 23.556], [8.702, 8.487, 18.237], [1.702, 5.512, 21.239], [7.64, 9.129, 16.017], [5.364, 9.499, 24.945], [8.875, 5.498, 23.36], [3.614, 0.294, 25.316], [8.86, 8.024, 23.558], [2.23, 10.279, 21.271], [9.227, 1.929, 17.14], [2.381, 4.259, 19.867], [7.11, 8.352, 25.372], [5.363, 2.777, 23.553], [7.115, 5.542, 25.315], [5.364, 4.249, 24.943], [3.557, 2.693, 19.972], [9.083, 6.391, 19.66], [10.616, 5.542, 25.32], [3.614, 5.544, 25.318], [3.614, 8.354, 25.37], [8.875, 0.246, 23.36], [1.866, 5.496, 23.361], [10.616, 0.292, 25.318], [10.334, 6.14, 15.076], [3.1, 5.93, 17.744], [8.864, 2.775, 23.558], [3.514, 6.375, 21.792], [2.833, 9.22, 19.452], [4.869, 3.744, 20.966], [1.863, 8.024, 23.559], [7.949, 3.622, 13.0], [8.29, 0.619, 16.155], [3.612, 6.914, 23.845], [7.111, 6.913, 23.846], [1.864, 9.499, 24.945], [8.62, 8.676, 20.708], [6.38, 5.41, 19.329], [8.696, 9.772, 12.566], [5.368, 0.25, 23.36], [10.616, 3.102, 25.367], [8.864, 9.498, 24.945], [7.112, 3.103, 25.369], [1.866, 2.774, 23.556], [1.866, 4.248, 24.945], [10.338, 8.01, 19.707], [3.616, 3.102, 25.369], [6.428, 2.976, 18.645], [5.234, 5.603, 21.198], [7.113, 1.665, 23.844], [7.061, 6.529, 21.607], [7.153, 0.999, 21.661], [8.867, 4.248, 24.944], [10.022, 3.644, 17.276], [10.581, 6.819, 21.679], [5.336, 10.576, 21.163], [10.615, 1.661, 23.843], [5.365, 5.499, 23.359], [4.642, 7.12, 19.634], [8.952, 7.112, 13.524], [0.809, 5.271, 16.617], [10.08, 10.019, 16.205], [0.859, 8.496, 17.814], [6.473, 8.533, 13.862], [3.966, 3.089, 17.893], [3.527, 1.463, 21.674], [3.829, 9.365, 21.763], [0.74, 9.086, 16.391], [8.8, 6.904, 16.237], [5.637, 1.524, 17.592], [10.652, 1.805, 20.0], [6.427, 2.023, 16.092], [6.217, 9.174, 20.199], [7.964, 7.965, 16.941], [10.377, 3.115, 19.322], [1.429, 2.912, 17.102], [3.201, 7.617, 18.727], [7.898, 8.284, 12.751], [8.282, 4.478, 17.985], [1.651, 1.391, 19.833], [6.946, 3.204, 10.493], [7.272, 4.171, 19.071], [9.644, 0.742, 19.503], [4.755, 9.057, 12.076], [4.793, 1.072, 19.425], [6.704, 7.389, 17.588], [2.684, 4.242, 17.036], [6.919, 0.376, 17.932], [10.408, 1.612, 21.567]]}, "run_times": ["melt and quench of 2 cells with the learned potential PET-MAD, 64 runs (174 atoms): 2,220 to 6,675 s each on 4 vCPUs (AMD EPYC, Intel Xeon).", "r²SCAN relaxation, 128 runs (174 atoms): 137 to 687 s each on 16 vCPUs (AMD EPYC, Intel Xeon).", "HSE06 single point, 4 runs (174 atoms): 412 to 804 s each on 16 vCPUs (AMD EPYC, Intel Xeon)."]}